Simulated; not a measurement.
{"formula": "SnTeSe4", "space_group": "C2/m", "property": "infrared spectrum", "method": {"name": "r²SCAN+rVV10, from the harmonic vibrations at Γ and the Born charges, with the response to a field in r²SCAN", "program": "dft", "known_error": "In our tests of r²SCAN on 200 measured infrared and Raman lines of 41 crystals, half of the frequencies were within 1.6% and nine in ten within 7%, soft ones worst, but no intensity was compared with a measurement."}, "notes": ["By symmetry, the optical modes are 4Ag + 2Bg, seen in Raman spectra alone; and 3Au + 6Bu, seen in infrared spectra alone.", "Only a few kinds of bond are examined in naming a mode's motion, so it may also stretch others.", "The lines are at their harmonic, transverse frequencies. Stability away from Γ wasn't calculated. Intensities are areas, averaged over directions and for a mole of the formula as it's written. A relative one has the largest as 100, and is null where symmetry forbids the line. Brackets give the direction of the field that is absorbed. Only the main shares of the kinetic energy are given.", "The values leave out spin–orbit coupling."], "caution": "Some of these results are doubtful; see the notes after them.", "structure": {"cell": {"a": 12.688, "b": 3.883, "c": 6.71, "beta": 100.12}, "sites": [["Sn", "2a", 0, 0, 0], ["Te", "2d", 0, 0.5, 0.5], ["Se", "4i", 0.1316, 0, 0.3676], ["Se", "4i", 0.3716, 0, 0.114]], "relaxed_in": "r²SCAN+rVV10", "starting_structure": "a calculated one from the Open Quantum Materials Database"}, "values": {"infrared_active_lines": 9, "strongest_line_cm-1": null}, "ground_state": {"method": "r²SCAN+rVV10", "program": "dft", "energy_above_hull_meV_per_atom": 15, "magnetic_order": "none"}, "notes_on_the_results": {"notes": ["In r²SCAN+rVV10 the gap is only 0.20 eV, under the 0.3 eV that we ask of an infrared spectrum. So the spectrum's numbers are only as calculated, and none but the number of lines counts as a value.", "The Born charges, as means over directions and each element's atoms, are 4.26 for Sn, 5.57 for Te and −2.46 for Se. A line's dipole needn't follow from the mean Born charges, since their principal values run from 1.16 to 6.68 for Sn, from 1.80 to 8.79 for Te and from −4.97 to −0.45 for Se.", "The remaining notes are on the crystal's structure and ground state.", "The crystal's relaxation began in space group P-1 with 6 atoms in the primitive cell, and ended within 0.03 Å of the higher symmetry of space group C2/m.", "In r²SCAN+rVV10, a gap as narrow as this crystal's is often half the real one, or less."]}, "run_times": {"this_property": ["r²SCAN+rVV10 finite-difference Γ-point phonons with their ground state (6 atoms, 128 k-points): 47 s on 16 vCPUs (AMD EPYC).", "r²SCAN DFPT permittivity and Born charges with their ground state (6 atoms, 128 k-points, 432-point k-mesh for the density and further k-points of its own for the field's response): 2.5 min on 16 vCPUs (AMD EPYC).", "Together these used 53 vCPU-minutes."]}}